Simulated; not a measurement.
{"subject": "A step of wet etching: the Ge–Si bond of Ge(OH)–Si at a corner of a ten-atom cage cut from silicon and capped with H, as on a (111) face, with Si elsewhere, attacked in water by OH⁻, with 3 further water molecules", "context": "The cluster is a free molecule that stands for one site of SiGe, with no lattice to hold it. The etchant is met in TMAH, KOH and ammonia baths. Clusters and etchants are crossed systematically, so this needn't be a workable etch, and one step's rate isn't a film's etch rate.", "cluster_smiles": "[OH][Ge:1]12[SiH2][SiH]3[SiH2][SiH]([SiH2][SiH]([SiH2]3)[SiH2:2]1)[SiH2]2", "etchant_smiles": "[OH-:3]", "numbered_atoms": "1 is the centre, 2 leaves it, and 3 or an atom like it attacks. Protons on N, O, S and halogens are free to move, so the names are of the starting forms.", "total_charge": -1, "method": {"search": "A learned potential (OrbMol-v2), with a correction for the solvent that we fitted to DFT, searched at random for the complexes, intermediates and saddles, with protons passing directly or by way of the other molecules. It kept only paths on which the named etchant breaks the named bond, though a water may bind the centre too, and which leave the cluster's other bonds whole. So an attack by another of the molecules, on another bond or on a capping group may be faster. Most of that search ran on a quicker network that we taught to copy the potential, which then refined the lowest. All structures are closed shells, so no path by way of radicals, or of the solid's own electrons and holes, was searched.", "structures_and_vibrations": "B3LYP-D4 in PySCF, in a C-PCM continuum of water with SMD's radii (but at least 2 Å for metals), then converged the lowest candidates, followed each saddle downhill to both its ends by relaxations in short steps, and gave the vibrations, by differences of its forces. Its basis is def2-SVP on H to F, and def2-TZVP on heavier atoms without the main groups' f functions, with diffuse functions on N, chalcogens and halogens. Every structure, vibration and energy here is from DFT or beyond. ", "energies": "Final energies are single points by PySCF, in the def2-TZVPD basis with density fitting, in SMD's continuum of water at 25 °C, with SMD18's radii for Br and I and at least 2 Å for each metal. Elements past Kr have def2's scalar-relativistic core potentials, and there is no other relativity, no spin–orbit coupling and no counterpoise correction. The second continuum is C-PCM, with 1.2 times the van der Waals radii (1.32 Å for H, and at least 2.4 Å for metals) and no surface tensions. The values in a vacuum are on the same structures. There most ions with two or more negative charges don't bind their last electrons, which only the basis holds in.", "charges_and_bond_orders": "Charges, Wiberg's bond orders (both in intrinsic atomic orbitals) and frontier levels are ωB97M-V's in SMD. Atoms are numbered by their lines in that point's own structure, and angles are in degrees.", "free_energies": "A free energy adds to each method's energy the zero-point and thermal terms of a rigid rotor and harmonic oscillator, with Grimme's free-rotor entropy for soft modes, at 1 mol/L. Each state is the lowest arrangement that was found for it, with no symmetry number or entropy of conformers, so values are for one bond. Changes of conformer and of hydrogen bonds, the moves of protons away from an intermediate's centre or within the reactants' and products' complexes, and a metal's uptake of water are all taken to be fast.", "barriers_and_rates": "The barrier is the largest rise in free energy along the path, from the separate reactants, their complex, or any intermediate that is reached before that rise's top. B3LYP-D4, with estimated thermal terms, judges which minima off the path are so reached. But where such a minimum seemed deep enough to raise the barrier, and its way in lay within about 30 kJ/mol of that top, ωB97M-V at 25 °C settles it for all methods. Every method's barrier is along the path that is lowest by ωB97M-V, which needn't be its own lowest. Rates are Eyring's, with no tunnelling or recrossing. The continuum is that of pure water at 25 °C at every temperature, which is a rough stand-in for a hot or concentrated bath, and its own entropy is counted in the energy. Bringing molecules together costs a gas's entropy here, so a barrier from the separate reactants probably grows too fast with temperature, by roughly 15 kJ/mol in 100 K, and these rates give no reliable activation energy."}, "known_errors": "These calculations missed their check against measurements, in every method. On 31 measured rates of molecules in water, ωB97M-V's barriers are 13 kJ/mol (17%) off on average, which is over a hundredfold in rate. It orders 49 of 53 clearly different pairs of molecules' rates rightly, but its differences are about as far off as the measured ones are large. Against 19 etch rates of Si, Ge and their compounds, each taken as one site's barrier, it's 27 kJ/mol (30%) off, and orders only 16 of 21 clear pairs rightly, so it doesn't predict selectivities. Its 22 activation energies are 30 kJ/mol (51%) too low on average. No molecule tested an oxidation, fluoride's attack on Si, or any bond of Si or Ge but Si–O, and nothing tested HfO₂, ZrO₂, a low-k film or any III–V compound but AlN. For bonds of Ge, ωB97M-V rightly makes SiGe slower than Si in TMAH, but with a barrier 40 kJ/mol (46%) too high. That of Ge in H₂O₂ is 57 (83%) too high, which wrongly makes it slower than Si there, though it really etches far faster. Water's own path also runs in such a bath, so a barrier above water's doesn't mean that this etchant slows the step. In our own tests, three new searches in place of the one, with an earlier and less thorough way of following them up, moved 102 barriers by 4 kJ/mol (6%) on average, 13 of them by over 10, and by at most 26. Converging and vibrating the structures again in a triple-zeta basis on every atom moved 21 smaller cases' barriers by 1.2 kJ/mol (1.4%) on average, and by at most 4. The forces leave out the grid's response. Adding it, on a finer grid, moved 34 structures' free energies by 0.3 kJ/mol on average (0.4% of a typical barrier), and by at most 3.", "separate_reactants": {"about": "The zero of every level is the cluster alone at 1 mol/L, and the etchant together with its waters at 1 mol/L, each in the continuum.", "cluster": {"centre": "Ge2", "centre's_charge": 0.35, "centre's_neighbours": [{"atoms": "Ge2–Si10", "group": "SiH₂(Si), which leaves", "length_ang": 2.397, "bond_order": 0.97, "charge": 0.27}, {"atoms": "Ge2–O1", "group": "OH", "length_ang": 1.847, "bond_order": 0.74, "charge": -0.88, "hydrogen_bonds_accepted": 0, "angle_from_the_leaving_atom": 105}, {"atoms": "Ge2–Si3", "group": "SiH₂(Si)", "length_ang": 2.404, "bond_order": 0.95, "charge": 0.25, "angle_from_the_leaving_atom": 110}, {"atoms": "Ge2–Si11", "group": "SiH₂(Si)", "length_ang": 2.404, "bond_order": 0.95, "charge": 0.25, "angle_from_the_leaving_atom": 110}], "highest_filled_eV": -9.034, "lowest_empty_eV": 0.162}, "etchant_with_its_waters": {"molecules": "OH⁻ + 3 H₂O", "highest_filled_eV": -9.85}}, "mechanism": "associative: the centre takes a new group, and the bond breaks afterwards", "lowest_path_found": [{"point": "the reactants' complex", "molecules": "GeSi₉H₁₅O⁻ + 4 H₂O", "free_energy_at_25_C_kJ_per_mol": {"ωB97M-V": 7.1, "PBE0-D3(BJ)": 2.0, "r²SCAN-D4": -2.1, "LC-ωPBE-D3(BJ)": 7.9, "ωB97M-V in C-PCM": 5.2}, "energy_without_thermal_terms_by_ωB97M-V_kJ_per_mol": -56.6, "centre": "Ge2", "centre's_charge": 0.37, "centre's_neighbours": [{"atoms": "Ge2–Si10", "group": "SiH₂(Si), which leaves", "length_ang": 2.408, "bond_order": 0.94, "charge": 0.23}, {"atoms": "Ge2–O1", "group": "O", "length_ang": 1.789, "bond_order": 0.87, "charge": -0.94, "hydrogen_bonds_accepted": 3, "angle_from_the_leaving_atom": 110}, {"atoms": "Ge2–Si3", "group": "SiH₂(Si)", "length_ang": 2.408, "bond_order": 0.94, "charge": 0.23, "angle_from_the_leaving_atom": 109}, {"atoms": "Ge2–Si11", "group": "SiH₂(Si)", "length_ang": 2.409, "bond_order": 0.94, "charge": 0.22, "angle_from_the_leaving_atom": 108}]}, {"point": "saddle 1", "what": "Between the two ends of its descents, Ge2–O12 forms.", "unstable_mode_per_cm": "77i", "that_mode_mostly_changes": ["Ge2–O12"], "free_energy_at_25_C_kJ_per_mol": {"ωB97M-V": 61.3, "PBE0-D3(BJ)": 65.0, "r²SCAN-D4": 57.8, "LC-ωPBE-D3(BJ)": 71.5, "ωB97M-V in C-PCM": 60.1}, "energy_without_thermal_terms_by_ωB97M-V_kJ_per_mol": -9.8, "centre": "Ge2", "centre's_charge": 0.45, "centre's_neighbours": [{"atoms": "Ge2–Si10", "group": "SiH₂(Si), which leaves", "length_ang": 2.486, "bond_order": 0.86, "charge": 0.12}, {"atoms": "Ge2–O1", "group": "OH", "length_ang": 1.871, "bond_order": 0.68, "charge": -0.83, "hydrogen_bonds_accepted": 1, "angle_from_the_leaving_atom": 96}, {"atoms": "Ge2–Si3", "group": "SiH₂(Si)", "length_ang": 2.398, "bond_order": 0.95, "charge": 0.26, "angle_from_the_leaving_atom": 100}, {"atoms": "Ge2–Si11", "group": "SiH₂(Si)", "length_ang": 2.397, "bond_order": 0.95, "charge": 0.26, "angle_from_the_leaving_atom": 100}, {"atoms": "Ge2–O12", "group": "OH", "length_ang": 2.428, "bond_order": 0.19, "charge": -0.9, "hydrogen_bonds_accepted": 2, "angle_from_the_leaving_atom": 174}]}, {"point": "intermediate 1", "what": "an adduct", "molecules": "GeSi₉H₁₇O₂⁻ + 3 H₂O", "free_energy_at_25_C_kJ_per_mol": {"ωB97M-V": 56.2, "PBE0-D3(BJ)": 58.8, "r²SCAN-D4": 52.4, "LC-ωPBE-D3(BJ)": 69.2, "ωB97M-V in C-PCM": 52.9}, "energy_without_thermal_terms_by_ωB97M-V_kJ_per_mol": -15.2, "centre": "Ge2", "centre's_charge": 0.53, "centre's_neighbours": [{"atoms": "Ge2–Si10", "group": "SiH₂(Si), which leaves", "length_ang": 2.408, "bond_order": 0.94, "charge": 0.23}, {"atoms": "Ge2–O1", "group": "OH", "length_ang": 2.144, "bond_order": 0.33, "charge": -0.86, "hydrogen_bonds_accepted": 2, "angle_from_the_leaving_atom": 86}, {"atoms": "Ge2–Si3", "group": "SiH₂(Si)", "length_ang": 2.405, "bond_order": 0.94, "charge": 0.24, "angle_from_the_leaving_atom": 122}, {"atoms": "Ge2–Si11", "group": "SiH₂(Si)", "length_ang": 2.552, "bond_order": 0.78, "charge": 0.06, "angle_from_the_leaving_atom": 95}, {"atoms": "Ge2–O14", "group": "OH", "length_ang": 1.887, "bond_order": 0.65, "charge": -0.84, "hydrogen_bonds_accepted": 1, "angle_from_the_leaving_atom": 120}]}, {"point": "held point 1", "what": "No lower saddle was found for this part, in which Ge2–Si10 breaks. In its place this is the structure relaxed with Ge2–Si10 held apart, from which DFT falls to the bonded side when it's let go.", "force_left_on_that_bond_eV_per_ang": 0.14, "free_energy_at_25_C_kJ_per_mol": {"ωB97M-V": 71.7, "PBE0-D3(BJ)": 80.4, "r²SCAN-D4": 77.2, "LC-ωPBE-D3(BJ)": 95.9, "ωB97M-V in C-PCM": 67.3}, "energy_without_thermal_terms_by_ωB97M-V_kJ_per_mol": 2.4, "centre": "Ge2", "centre's_charge": 0.85, "centre's_neighbours": [{"atoms": "Ge2–Si10", "group": "SiH₂(Si), which leaves", "length_ang": 3.905, "bond_order": 0.05, "charge": -0.34}, {"atoms": "Ge2–O1", "group": "OH", "length_ang": 1.827, "bond_order": 0.76, "charge": -0.85, "hydrogen_bonds_accepted": 1, "angle_from_the_leaving_atom": 162}, {"atoms": "Ge2–Si3", "group": "SiH₂(Si)", "length_ang": 2.415, "bond_order": 0.92, "charge": 0.21, "angle_from_the_leaving_atom": 81}, {"atoms": "Ge2–Si11", "group": "SiH₂(Si)", "length_ang": 2.408, "bond_order": 0.94, "charge": 0.24, "angle_from_the_leaving_atom": 81}, {"atoms": "Ge2–O12", "group": "OH", "length_ang": 1.846, "bond_order": 0.69, "charge": -0.85, "hydrogen_bonds_accepted": 1, "angle_from_the_leaving_atom": 61}]}, {"point": "intermediate 2", "what": "an intermediate with the bond broken and a new group on the centre", "molecules": "GeSi₉H₁₇O₂⁻ + 3 H₂O", "free_energy_at_25_C_kJ_per_mol": {"ωB97M-V": 64.8, "PBE0-D3(BJ)": 70.2, "r²SCAN-D4": 67.6, "LC-ωPBE-D3(BJ)": 83.9, "ωB97M-V in C-PCM": 60.8}, "energy_without_thermal_terms_by_ωB97M-V_kJ_per_mol": -0.1, "centre": "Ge2", "centre's_charge": 0.73, "centre's_neighbours": [{"atoms": "Ge2–Si10", "group": "SiH₂(Si), which leaves", "length_ang": 3.039, "bond_order": 0.35, "charge": -0.23}, {"atoms": "Ge2–O1", "group": "OH", "length_ang": 1.887, "bond_order": 0.62, "charge": -0.95, "hydrogen_bonds_accepted": 0, "angle_from_the_leaving_atom": 173}, {"atoms": "Ge2–Si3", "group": "SiH₂(Si)", "length_ang": 2.392, "bond_order": 0.94, "charge": 0.23, "angle_from_the_leaving_atom": 82}, {"atoms": "Ge2–Si11", "group": "SiH₂(Si)", "length_ang": 2.388, "bond_order": 0.95, "charge": 0.25, "angle_from_the_leaving_atom": 82}, {"atoms": "Ge2–O12", "group": "OH", "length_ang": 1.882, "bond_order": 0.63, "charge": -0.8, "hydrogen_bonds_accepted": 2, "angle_from_the_leaving_atom": 82}], "imaginary_modes_counted_as_real_per_cm": ["10i"]}, {"point": "saddle 2", "what": "Between the two ends of its descents, H32 moves from O12 to Si10.", "unstable_mode_per_cm": "1440i", "that_mode_mostly_changes": ["O12–H32", "Si10–H32"], "free_energy_at_25_C_kJ_per_mol": {"ωB97M-V": 97.1, "PBE0-D3(BJ)": 95.9, "r²SCAN-D4": 80.7, "LC-ωPBE-D3(BJ)": 112.4, "ωB97M-V in C-PCM": 92.2}, "energy_without_thermal_terms_by_ωB97M-V_kJ_per_mol": 46.2, "centre": "Ge2", "centre's_charge": 0.86, "centre's_neighbours": [{"atoms": "Ge2–Si10", "group": "SiH₂(Si), which leaves", "length_ang": 4.173, "bond_order": 0, "charge": -0.03}, {"atoms": "Ge2–O1", "group": "OH", "length_ang": 1.833, "bond_order": 0.76, "charge": -0.91, "hydrogen_bonds_accepted": 0, "angle_from_the_leaving_atom": 148}, {"atoms": "Ge2–Si3", "group": "SiH₂(Si)", "length_ang": 2.418, "bond_order": 0.92, "charge": 0.2, "angle_from_the_leaving_atom": 87}, {"atoms": "Ge2–Si11", "group": "SiH₂(Si)", "length_ang": 2.411, "bond_order": 0.93, "charge": 0.23, "angle_from_the_leaving_atom": 92}, {"atoms": "Ge2–O12", "group": "OH", "length_ang": 1.798, "bond_order": 0.79, "charge": -0.9, "hydrogen_bonds_accepted": 2, "angle_from_the_leaving_atom": 43}], "other_changing_bonds": [{"atoms": "Si10–H32", "length_ang": 1.793, "bond_order": 0.61}, {"atoms": "O12–H32", "length_ang": 1.306, "bond_order": 0.33}]}, {"point": "the products' complex", "molecules": "GeSi₉H₁₇O₂⁻ + 3 H₂O", "free_energy_at_25_C_kJ_per_mol": {"ωB97M-V": 7.0, "PBE0-D3(BJ)": 24.2, "r²SCAN-D4": 9.1, "LC-ωPBE-D3(BJ)": 17.0, "ωB97M-V in C-PCM": 11.0}, "energy_without_thermal_terms_by_ωB97M-V_kJ_per_mol": -40.5, "centre": "Ge2", "centre's_charge": 0.86, "centre's_neighbours": [{"atoms": "Ge2–Si10", "group": "SiH₃(Si), which leaves", "length_ang": 4.452, "bond_order": 0, "charge": 0.41}, {"atoms": "Ge2–O1", "group": "OH", "length_ang": 1.858, "bond_order": 0.69, "charge": -0.9, "hydrogen_bonds_accepted": 0}, {"atoms": "Ge2–Si3", "group": "SiH₂(Si)", "length_ang": 2.413, "bond_order": 0.93, "charge": 0.21}, {"atoms": "Ge2–Si11", "group": "SiH₂(Si)", "length_ang": 2.417, "bond_order": 0.91, "charge": 0.19}, {"atoms": "Ge2–O12", "group": "O", "length_ang": 1.763, "bond_order": 0.92, "charge": -0.96, "hydrogen_bonds_accepted": 3}], "imaginary_modes_counted_as_real_per_cm": ["8i"]}], "barrier": {"at_25_C_kJ_per_mol": {"ωB97M-V": 97.1, "PBE0-D3(BJ)": 95.9, "r²SCAN-D4": 82.8, "LC-ωPBE-D3(BJ)": 112.4, "ωB97M-V in C-PCM": 92.2}, "range_over_the_methods_kJ_per_mol": 29.6, "that_range_as_percent_of_ωB97M-V's_barrier": 30, "by_ωB97M-V_it_runs": "from the separate reactants to saddle 2", "its_parts_by_ωB97M-V_kJ_per_mol": {"energy_in_a_vacuum": -47.4, "the_continuum": 93.7, "zero_point_energy": -4.4, "thermal_enthalpy": -0.4, "minus_T_times_entropy": 55.6}, "the_same_rise_by_the_structures'_B3LYP-D4_kJ_per_mol": 99.0}, "rates": [{"celsius": 25, "barrier_by_ωB97M-V_kJ_per_mol": 97.1, "log10_of_the_rate_per_second_with_1_mol_per_L_of_etchant": {"ωB97M-V": -4.2, "PBE0-D3(BJ)": -4.0, "r²SCAN-D4": -1.7, "LC-ωPBE-D3(BJ)": -6.9, "ωB97M-V in C-PCM": -3.4}, "log10_of_the_dilute_rate_constant_from_the_separate_reactants_by_ωB97M-V_L_per_mol_s": -4.2}, {"celsius": 80, "barrier_by_ωB97M-V_kJ_per_mol": 107.8, "log10_of_the_rate_per_second_with_1_mol_per_L_of_etchant": {"ωB97M-V": -3.1, "PBE0-D3(BJ)": -2.9, "r²SCAN-D4": -0.6, "LC-ωPBE-D3(BJ)": -5.3, "ωB97M-V in C-PCM": -2.3}}], "another_path": {"mechanism": "associative: the centre takes a new group, and the bond breaks afterwards", "points": ["the reactants' complex", "saddle 1", "intermediate 1", {"point": "saddle 3", "what": "Between the two ends of its descents, Ge2–Si10 breaks and H32 moves from O12 to Si10.", "unstable_mode_per_cm": "1448i", "that_mode_mostly_changes": ["O12–H32", "Si10–H32"], "free_energy_at_25_C_kJ_per_mol": {"ωB97M-V": 100.0, "PBE0-D3(BJ)": 100.8, "r²SCAN-D4": 84.4, "LC-ωPBE-D3(BJ)": 117.4, "ωB97M-V in C-PCM": 96.9}, "energy_without_thermal_terms_by_ωB97M-V_kJ_per_mol": 44.5, "centre": "Ge2", "centre's_charge": 0.86, "centre's_neighbours": [{"atoms": "Ge2–Si10", "group": "SiH₂(Si), which leaves", "length_ang": 4.163, "bond_order": 0, "charge": -0.02}, {"atoms": "Ge2–O1", "group": "OH", "length_ang": 1.854, "bond_order": 0.71, "charge": -0.84, "hydrogen_bonds_accepted": 1, "angle_from_the_leaving_atom": 147}, {"atoms": "Ge2–Si3", "group": "SiH₂(Si)", "length_ang": 2.419, "bond_order": 0.92, "charge": 0.22, "angle_from_the_leaving_atom": 83}, {"atoms": "Ge2–Si11", "group": "SiH₂(Si)", "length_ang": 2.409, "bond_order": 0.93, "charge": 0.23, "angle_from_the_leaving_atom": 99}, {"atoms": "Ge2–O12", "group": "OH", "length_ang": 1.789, "bond_order": 0.82, "charge": -0.91, "hydrogen_bonds_accepted": 2, "angle_from_the_leaving_atom": 43}], "other_changing_bonds": [{"atoms": "Si10–H32", "length_ang": 1.791, "bond_order": 0.61}, {"atoms": "O12–H32", "length_ang": 1.302, "bond_order": 0.33}]}, "the products' complex"], "barrier_at_25_C_kJ_per_mol": {"ωB97M-V": 100.0, "PBE0-D3(BJ)": 100.8, "r²SCAN-D4": 86.5, "LC-ωPBE-D3(BJ)": 117.4, "ωB97M-V in C-PCM": 96.9}}, "net_reaction": {"about": "That bond's reaction with the neutral reagent, between separate molecules in the continuum with no explicit water, each at 1 mol/L but for water, which is pure. Against eight measured equilibria, ωB97M-V's net reactions are 28 kJ/mol (109%) too favourable for the four in which HF replaces a borate's OH, and 6 (47%) off on average for the rest.", "smiles": "O + [OH][Ge]12[SiH2][SiH]3[SiH2][SiH]([SiH2][SiH]([SiH2]3)[SiH2]1)[SiH2]2 >> [OH][Ge]1([OH])[SiH2][SiH]2[SiH2][SiH]([SiH3])[SiH2][SiH]([SiH2]2)[SiH2]1", "free_energy_at_25_C_kJ_per_mol": {"ωB97M-V": 11.7, "PBE0-D3(BJ)": 27.9, "r²SCAN-D4": 14.4, "LC-ωPBE-D3(BJ)": 24.2, "ωB97M-V in C-PCM": 13.1}, "energy_without_thermal_terms_by_ωB97M-V_kJ_per_mol": -4.2}, "starts_in_the_search": 8843, "series": ["M(OH)–M′ in a ten-atom cage, as on a (111) face, in which what changes is the elements", "Ge(OH)–Si at a corner of a ten-atom cage cut from silicon and capped with H, as on a (111) face, with Si elsewhere with each etchant"], "structures_ang": {"the separate cluster": ["O -2.942 -2.052 1.758", "Ge -1.588 -1.069 0.973", "Si 0.101 -0.525 2.595", "Si 1.820 0.616 1.474", "Si 0.957 2.573 0.504", "Si -0.705 2.055 -1.072", "Si 0.202 0.664 -2.733", "Si 1.054 -1.309 -1.785", "Si 2.706 -0.764 -0.207", "Si -0.681 -2.491 -0.731", "Si -2.475 0.941 -0.003", "H -3.374 -1.546 2.464", "H -0.486 0.329 3.663", "H 0.617 -1.773 3.220", "H 2.897 0.975 2.442", "H 2.058 3.319 -0.167", "H 0.388 3.451 1.565", "H -1.208 3.313 -1.697", "H -0.845 0.329 -3.738", "H 1.299 1.386 -3.435", "H 1.649 -2.160 -2.857", "H 3.824 -0.055 -0.890", "H 3.255 -2.009 0.400", "H -1.745 -2.845 -1.709", "H -0.166 -3.744 -0.117", "H -3.544 0.594 -0.979", "H -3.068 1.797 1.060"], "the reactants' complex": ["O -2.149 1.428 -0.595", "Ge -0.745 0.353 -0.326", "Si 0.474 0.031 -2.378", "Si 2.293 -1.405 -2.004", "Si 3.712 -0.445 -0.399", "Si 2.574 -0.134 1.632", "Si 1.808 -2.218 2.395", "Si 0.364 -3.195 0.823", "Si 1.515 -3.471 -1.205", "Si -1.486 -1.792 0.481", "Si 0.745 1.302 1.312", "O -3.447 1.741 1.640", "O -3.626 0.628 -2.606", "O -1.405 3.908 -0.843", "O -2.081 4.186 1.872", "H -2.956 1.580 0.762", "H -0.425 -0.547 -3.416", "H 0.963 1.343 -2.890", "H 3.055 -1.621 -3.269", "H 4.888 -1.333 -0.178", "H 4.222 0.863 -0.898", "H 3.517 0.438 2.638", "H 2.969 -3.121 2.632", "H 1.096 -2.049 3.694", "H -0.078 -4.531 1.322", "H 0.614 -4.094 -2.216", "H 2.670 -4.391 -1.002", "H -2.233 -1.620 1.760", "H -2.418 -2.415 -0.501", "H 1.227 2.638 0.861", "H 0.031 1.493 2.606", "H -3.140 1.035 2.228", "H -3.025 0.130 -3.180", "H -3.046 0.930 -1.832", "H -0.448 3.892 -0.995", "H -1.677 2.928 -0.787", "H -1.775 4.198 0.937", "H -2.578 3.339 1.924"], "saddle 1": ["O 1.352 -2.578 -1.289", "Ge 0.431 -1.067 -0.682", "Si -1.914 -0.995 -1.177", "Si -2.738 1.157 -0.707", "Si -2.054 1.987 1.380", "Si 0.286 2.120 1.508", "Si 1.036 3.549 -0.195", "Si 0.421 2.654 -2.273", "Si -1.923 2.608 -2.363", "Si 1.279 0.473 -2.439", "Si 1.307 0.015 1.270", "O -0.203 -2.744 0.956", "O 3.430 -3.234 0.436", "O -1.976 -1.759 2.592", "O 1.621 -3.697 2.503", "H 1.721 -2.420 -2.172", "H -2.721 -2.034 -0.487", "H -2.072 -1.211 -2.645", "H -4.231 1.136 -0.760", "H -2.599 1.164 2.493", "H -2.610 3.363 1.532", "H 0.664 2.692 2.835", "H 0.445 4.905 -0.016", "H 2.518 3.689 -0.113", "H 0.939 3.531 -3.365", "H -2.379 2.141 -3.702", "H -2.468 3.979 -2.154", "H 0.952 -0.038 -3.807", "H 2.771 0.583 -2.396", "H 1.139 -0.757 2.527", "H 2.767 0.235 1.063", "H -0.625 -3.475 0.483", "H 2.897 -3.421 1.243", "H 2.741 -2.996 -0.227", "H -1.522 -1.061 3.085", "H -1.279 -2.128 1.949", "H 0.878 -3.320 1.899", "H 1.718 -3.046 3.213"], "intermediate 1": ["O 2.153 -1.846 -0.191", "Ge 1.145 -0.023 -0.692", "Si -0.383 -1.248 -2.089", "Si -2.598 -0.961 -1.354", "Si -3.315 1.197 -1.928", "Si -1.946 2.766 -0.853", "Si -2.318 2.517 1.448", "Si -1.543 0.406 2.113", "Si -2.747 -1.251 0.969", "Si 0.761 0.234 1.671", "Si 0.312 2.307 -1.320", "O 0.630 -3.688 0.963", "O 4.634 0.765 0.651", "O 2.839 0.365 -1.426", "O 4.058 -1.803 1.621", "H 2.542 -2.237 -0.989", "H -0.071 -2.701 -2.169", "H -0.287 -0.700 -3.474", "H -3.469 -1.974 -2.023", "H -3.237 1.357 -3.408", "H -4.740 1.383 -1.534", "H -2.359 4.140 -1.270", "H -3.768 2.653 1.768", "H -1.591 3.569 2.214", "H -1.766 0.232 3.580", "H -4.177 -1.204 1.386", "H -2.227 -2.601 1.337", "H 1.327 -0.861 2.503", "H 1.406 1.505 2.111", "H 1.095 3.383 -0.629", "H 0.497 2.595 -2.781", "H -0.292 -3.409 0.861", "H 4.520 -0.099 1.107", "H 4.019 0.686 -0.116", "H 2.803 1.163 -1.976", "H 1.171 -2.976 0.505", "H 3.313 -1.838 0.937", "H 3.608 -1.805 2.478"], "held point 1": ["O 1.368 -2.887 0.742", "Ge 1.094 -1.187 0.131", "Si -0.046 0.077 1.843", "Si -2.090 0.986 1.130", "Si -3.067 -0.451 -0.445", "Si -1.836 -0.417 -2.441", "Si -1.586 1.784 -3.217", "Si -0.484 3.175 -1.681", "Si -1.842 3.139 0.231", "Si 1.712 2.424 -1.224", "Si 0.231 -1.475 -2.098", "O 2.831 -0.569 0.030", "O 2.377 -2.676 3.293", "O -1.050 -4.226 0.742", "O 3.877 -0.515 2.536", "H 1.703 -2.874 1.675", "H 0.881 1.127 2.341", "H -0.304 -0.872 2.965", "H -2.977 1.048 2.331", "H -3.127 -1.840 0.096", "H -4.466 -0.016 -0.717", "H -2.564 -1.225 -3.466", "H -0.843 1.718 -4.511", "H -2.954 2.285 -3.544", "H -0.675 4.559 -2.240", "H -1.278 4.010 1.306", "H -3.216 3.655 -0.048", "H 2.134 3.659 -0.437", "H 2.299 2.840 -2.568", "H 0.076 -2.943 -2.302", "H 1.264 -0.989 -3.051", "H 2.738 0.348 -0.338", "H 1.663 -2.381 3.879", "H 2.918 -1.864 3.119", "H -1.704 -3.521 0.624", "H -0.182 -3.756 0.754", "H 3.528 -0.464 1.607", "H 3.596 0.313 2.953"], "intermediate 2": ["O -1.078 0.719 2.668", "Ge -0.550 -0.198 1.105", "Si 1.722 0.496 0.822", "Si 1.996 1.796 -1.119", "Si 0.065 3.076 -1.489", "Si -1.738 1.710 -2.108", "Si -1.146 0.395 -3.959", "Si 0.657 -0.973 -3.358", "Si 2.457 0.484 -3.008", "Si 0.137 -1.950 -1.280", "Si -2.407 0.402 -0.271", "O -0.726 -1.865 1.963", "O 0.953 0.448 4.708", "O 1.221 -2.142 3.844", "O -3.302 -1.999 2.953", "H -0.402 0.658 3.374", "H 2.157 1.321 1.990", "H 2.603 -0.703 0.791", "H 3.134 2.729 -0.861", "H -0.277 3.851 -0.262", "H 0.331 4.061 -2.577", "H -2.894 2.590 -2.462", "H -0.839 1.294 -5.110", "H -2.331 -0.421 -4.353", "H 0.988 -1.846 -4.532", "H 2.717 1.384 -4.169", "H 3.719 -0.272 -2.758", "H -0.927 -2.949 -1.695", "H 1.317 -2.886 -1.102", "H -3.093 -0.838 -0.725", "H -3.403 1.185 0.520", "H -0.609 -2.586 1.325", "H 1.690 0.968 4.353", "H 1.145 -0.482 4.430", "H 2.046 -2.307 3.363", "H 0.522 -2.092 3.141", "H -3.478 -1.089 3.234", "H -2.375 -1.969 2.614"], "saddle 2": ["O -1.086 0.907 3.191", "Ge -0.597 0.395 1.501", "Si 1.653 1.192 1.112", "Si 2.031 1.943 -1.079", "Si 0.202 3.218 -1.810", "Si -1.701 1.861 -2.019", "Si -1.274 0.074 -3.482", "Si 0.618 -1.225 -2.980", "Si 2.434 0.219 -2.620", "Si 0.264 -2.695 -1.168", "Si -2.400 1.203 0.120", "O -0.582 -1.403 1.519", "O 0.998 0.004 4.821", "O 1.121 -2.286 3.338", "O -3.011 -2.478 1.839", "H -0.378 0.655 3.829", "H 1.891 2.333 2.041", "H 2.607 0.107 1.472", "H 3.240 2.821 -1.045", "H -0.069 4.330 -0.855", "H 0.525 3.828 -3.131", "H -2.806 2.676 -2.609", "H -1.123 0.677 -4.839", "H -2.491 -0.788 -3.533", "H 0.940 -1.930 -4.264", "H 2.822 0.880 -3.902", "H 3.623 -0.558 -2.163", "H -0.730 -3.670 -1.758", "H 1.542 -3.502 -1.174", "H -3.441 0.139 0.042", "H -3.001 2.383 0.803", "H -0.210 -1.932 0.384", "H 1.810 0.505 4.653", "H 1.114 -0.849 4.327", "H 0.456 -1.999 2.638", "H 0.704 -3.031 3.796", "H -3.590 -1.940 1.280", "H -2.106 -2.067 1.724"], "the products' complex": ["O 2.575 2.064 -0.070", "Ge 1.127 1.187 0.694", "Si -0.630 2.111 -0.678", "Si -0.768 1.036 -2.769", "Si 1.171 -0.210 -3.220", "Si 1.415 -1.968 -1.683", "Si -0.477 -3.352 -1.780", "Si -2.448 -2.163 -1.320", "Si -2.640 -0.380 -2.835", "Si -2.489 -1.402 0.897", "Si 1.707 -1.152 0.507", "O 1.010 1.683 2.382", "O 3.326 1.604 3.638", "O -0.471 3.801 2.810", "O -0.036 -0.091 4.048", "H 3.414 1.751 0.303", "H -0.315 3.552 -0.887", "H -1.937 2.027 0.025", "H -0.934 2.070 -3.833", "H 1.076 -0.777 -4.595", "H 2.367 0.676 -3.177", "H 2.608 -2.781 -2.063", "H -0.325 -4.474 -0.812", "H -0.588 -3.941 -3.145", "H -3.614 -3.077 -1.506", "H -3.869 0.408 -2.539", "H -2.780 -0.942 -4.208", "H -2.321 -2.534 1.846", "H -3.776 -0.718 1.190", "H 3.144 -1.272 0.884", "H 0.918 -1.970 1.469", "H -1.389 -0.437 1.128", "H 3.222 0.912 4.308", "H 2.440 1.628 3.158", "H -0.104 4.500 2.251", "H 0.115 2.995 2.631", "H -0.076 -0.928 3.563", "H 0.350 0.564 3.388"], "saddle 3": ["O 2.279 2.346 0.982", "Ge 0.970 1.165 0.407", "Si -0.260 2.248 -1.373", "Si -0.879 0.812 -3.125", "Si 0.841 -0.710 -3.602", "Si 1.213 -2.109 -1.755", "Si -0.768 -3.180 -1.077", "Si -2.675 -1.827 -0.829", "Si -2.835 -0.406 -2.689", "Si -2.702 -0.627 1.205", "Si 2.239 -0.823 -0.085", "O -0.090 0.906 1.825", "O 2.965 1.688 3.632", "O 0.144 2.891 3.672", "O 1.128 -0.452 3.768", "H 1.928 3.245 1.087", "H 0.624 3.312 -1.927", "H -1.455 2.909 -0.779", "H -1.111 1.668 -4.327", "H 0.447 -1.526 -4.785", "H 2.100 0.009 -3.947", "H 2.186 -3.173 -2.149", "H -0.485 -3.908 0.195", "H -1.036 -4.224 -2.111", "H -3.823 -2.781 -0.973", "H -3.967 0.548 -2.507", "H -3.129 -1.193 -3.923", "H -3.025 -1.720 2.198", "H -4.014 0.118 1.109", "H 3.587 -0.408 -0.564", "H 2.410 -1.599 1.173", "H -1.211 0.303 1.552", "H 2.806 1.931 2.692", "H 2.412 0.884 3.754", "H -0.015 2.199 2.977", "H 1.077 2.742 3.904", "H 1.488 -1.261 3.374", "H 0.640 0.003 3.020"]}, "run_times": ["search by a learned potential (OrbMol-v2) plus a model of solvation (38 atoms): 1,051 s on 32 vCPUs (AMD EPYC).", "convergence of saddles, with the descents to their ends, by B3LYP-D4 in C-PCM water, in PySCF, 4 runs (38 atoms): 1,860 to 3,175 s each on 32 vCPUs (AMD EPYC).", "relaxation of the lowest candidates by B3LYP-D4 in C-PCM water, in PySCF, 5 runs (38 atoms): 434 to 1,833 s each on 32 vCPUs (AMD EPYC).", "vibrations by B3LYP-D4 in C-PCM water, in PySCF, 18 runs (27 to 38 atoms): 1,071 to 2,481 s each on 32 vCPUs (AMD EPYC, Intel Xeon).", "search by a learned potential (OrbMol-v2) plus a model of solvation, 3 runs (11 to 30 atoms): 298 to 476 s each on 16 vCPUs (AMD EPYC, Intel Xeon).", "relaxation of the lowest candidates by B3LYP-D4 in C-PCM water, in PySCF, 2 runs (27 to 30 atoms): 99 to 935 s each on 16 vCPUs (AMD EPYC, Intel Xeon).", "relaxation of the lowest candidates by B3LYP-D4 in C-PCM water, in PySCF, 2 runs (3 to 11 atoms): 17 to 108 s each on 4 vCPUs (AMD EPYC).", "vibrations by B3LYP-D4 in C-PCM water, in PySCF, 2 runs (3 to 11 atoms): 7 to 101 s each on 4 vCPUs (AMD EPYC).", "search by a learned potential (OrbMol-v2) plus a model of solvation (3 atoms): 10 s on 4 vCPUs (AMD EPYC).", "def2-TZVPD single points in PySCF, in four functionals in SMD water, and in ωB97M-V also in C-PCM and a vacuum, 8 runs (38 atoms): 861 to 1,246 s each on 16 vCPUs (AMD EPYC, Intel Xeon).", "def2-TZVPD single points in PySCF, in four functionals in SMD water, and in ωB97M-V also in C-PCM and a vacuum, 2 runs (27 to 30 atoms): 669 to 1,109 s each on 8 vCPUs (AMD EPYC).", "def2-TZVPD single points in PySCF, in four functionals in SMD water, and in ωB97M-V also in C-PCM and a vacuum, 2 runs (3 to 11 atoms): 18 to 74 s each on 4 vCPUs (AMD EPYC)."]}